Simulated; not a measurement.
{"formula": "CdZn3Se4", "space_group": "Amm2", "property": "a calculation that gave no result", "of": {"calculation": "a switching path"}, "method": {"name": "a switching path, for the crystal as relaxed in r²SCAN+rVV10", "program": "The DFT code for the ground state"}, "notes": ["The remaining notes are on the crystal's structure and ground state.", "The gap in r²SCAN+rVV10 is typically 20 to 30% too narrow, by our tests."], "caution": "The crystal's structure or ground state is in some doubt; see the notes after the results.", "structure": {"cell": {"a": 4.057, "b": 8.147, "c": 11.548}, "sites": [["Cd", "2a", 0, 0, 0], ["Zn", "2a", 0, 0, 0.4969], ["Zn", "4e", 0.5, 0.2486, 0.2477], ["Se", "2b", 0.5, 0, 0.3722], ["Se", "2b", 0.5, 0, 0.8606], ["Se", "4d", 0, 0.2381, 0.6284]], "relaxed_in": "r²SCAN+rVV10", "starting_structure": "a calculated one from the Materials Project"}, "ground_state": {"method": "r²SCAN+rVV10", "program": "dft", "energy_above_hull_meV_per_atom": 19, "magnetic_order": "none"}, "notes_on_the_results": {"notes": ["The polarisation would be the change from a reference, a non-polar structure halfway to the reversed crystal, and each one that DFT was given couldn't be relaxed, or changed too far as it relaxed. The search found only far references, which take a large shear, or a shift of over 1.2 Å for some atom or 0.56 Å as a root mean square. A real crystal may well not switch by so long a route. Of four far references that were found, DFT was given only the nearest two.", "The remaining notes are on the crystal's structure and ground state.", "Another structure of this formula, one from the Materials Project in space group P-43m, lies 6 meV per atom below the crystal."]}, "run_times": {"this_calculation": ["The learned potential PET-OMat, screening of polarisation-switching paths (8 atoms, 4 paths): 14 s on 4 vCPUs (Intel Xeon).", "r²SCAN+rVV10 relaxation (8 atoms, 54 k-points, 13 steps): 23 s on 4 vCPUs (AMD EPYC).", "r²SCAN+rVV10 relaxation, 3 runs (8 atoms): from 11 s (250 k-points, 6 steps) to 24 s (54 k-points, 24 steps) on 16 vCPUs (AMD EPYC), summing to 51 s.", "r²SCAN+rVV10 single point, 2 runs (8 atoms): 9 s (240 k-points) and 11 s (600 k-points) on 16 vCPUs (AMD EPYC).", "Together these used 21 vCPU-minutes."]}}